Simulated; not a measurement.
{"formula": "SrCoRhO6", "space_group": "P1", "property": "magnetocrystalline anisotropy and orbital moments", "method": {"name": "r²SCAN with spin–orbit coupling, by second variation with a local stand-in for r²SCAN's exchange–correlation kernel in the spins' response", "program": "dft", "known_error": "Our tests hardly cover such a crystal, and so don't give its error."}, "notes": ["Orbital moments are means over a site's atoms, within atomic spheres, in second variation, and positive where parallel to the atom's spin.", "With 4d and 5d ions we have set three insulators against measurements, whose sizes are uncertain by a factor of two or three. For SrRu₂O₆ and NaOsO₃ r²SCAN gave the measured easy axis, but a smaller size, by up to about five times, or fifteen with canting left out. For (NH₄)₂ReF₆, with rubidium standing in for its ammonium, it gave about twice the size that a powder's susceptibility suggests, and the other sign.", "The finest k-mesh has 640 points, with 133 empty bands and a smearing of 0.05 eV.", "An element's sites are numbered as they come in the structure.", "The remaining notes are on the crystal's structure and ground state.", "The crystal's structure is within 0.1 Å of space group P312.", "r²SCAN+U can choose the wrong magnetic order, or give one to a crystal that really has none.", "With a U, an order of the d orbitals can distort a crystal far more than it really does."], "caution": "Some of these results are doubtful; see the notes after them.", "structure": {"cell": {"a": 4.968, "b": 5, "c": 5.41, "alpha": 89.95, "beta": 89.7, "gamma": 60.62}, "sites": [["Sr", "1a", 0, 0, 0], ["Co", "1a", 0.3296, 0.3277, 0.5007], ["Rh", "1a", 0.6657, 0.668, 0.5013], ["O", "1a", 0.0058, 0.6203, 0.3051], ["O", "1a", 0.0125, 0.3715, 0.6956], ["O", "1a", 0.3682, 0.0161, 0.3084], ["O", "1a", 0.3686, 0.6195, 0.6917], ["O", "1a", 0.6184, 0.0045, 0.6989], ["O", "1a", 0.6242, 0.3675, 0.3116]], "relaxed_in": "r²SCAN+U (U = 2.3 eV on Co)", "starting_structure": "a calculated one from the Alexandria database"}, "values": {"anisotropy_constant_MJ_per_m3": 2.41, "anisotropy_energy_meV_per_magnetic_atom": 0.88, "easy_axis": "[0.91 −0.93 1]", "hard_axis": "[1 0.88 −0.02]", "direction_is_clear_of_the_known_error": null, "orbital_moments_μB": {"spins along [0.91 −0.93 1]": {"Co": 0.028, "Rh": 0.015, "O1": 0.012, "O6": 0.004, "O3": 0.004, "O5": 0.01, "O4": 0.004, "O2": 0.006}, "spins along [−0.96 1 0.78]": {"Co": 0.032, "Rh": 0.017, "O1": 0.003, "O6": 0.008, "O3": -0.001, "O5": 0.002, "O4": 0.009, "O2": 0.006}}}, "ground_state": {"method": "r²SCAN+U", "program": "dft", "energy_above_hull_meV_per_atom": 84, "magnetic_order": "antiferromagnetic"}, "notes_on_the_results": {"notes": ["In the calculated order, spins are opposed in half of the Co–Rh pairs at 2.88 Å and in none at 2.91 Å. The real crystal's pattern can be another.", "These values may be far off, even in sign, since it is an insulator whose Co has 3 of one spin's d orbitals, and 2 of the other's, over 80% full.", "Spin–orbit coupling is added to the collinear state by second variation. In r²SCAN the spin moments within atomic spheres are Co ±0.84, Rh ±0.94, O1 ±0.23, O6 ±0.32, O3 ±0.08, O5 ±0.20, O4 ±0.33, O2 ±0.21 μB. This calculation leaves out the U, so its moments and gap differ from the ground state's. The magnetic atoms are taken to be those of Co and Rh. Without spin–orbit coupling, and on a rough k-mesh, the gap is about 0.4 eV.", "The easiest direction comes out as [0.91 −0.93 1]. Spins along [−0.96 1 0.78] cost 0.88 meV per magnetic atom more, and along [1 0.88 −0.02], the hardest, 1.65. The barrier between the first two is K = 2.41 MJ/m³.", "In meV per magnetic atom, the energy along [−0.96 1 0.78] less that along [0.91 −0.93 1] is made of +0.89 from spin–orbit coupling in second variation and −0.01 from the dipolar fields of every atom's moment, an anion's too (without a sample's shape). Half the change in each element's spin–orbit energy is Sr +0.00, Co +0.41, Rh +0.48, O +0.00. That splits what two elements cause together equally between them, and would add up to the first part if second order were exact.", "The DFT code's own check of how the spins respond is poor here, so second variation may be far off a self-consistent result.", "The anisotropy is for 0 K, and includes the dipolar energy. We haven't tested the orbital moments against measurements. The anisotropy belongs to the distorted crystal, and can be quite different in space group P312, with which the relaxation began.", "The remaining notes are on the crystal's structure and ground state.", "The crystal's relaxation began in space group P312 with 9 atoms in the primitive cell, and didn't keep that symmetry.", "The crystal has moments on Rh, which has no U, and in our tests on such compounds the gap in r²SCAN+U was typically a third of HSE06's.", "The ground state leaves out spin–orbit coupling, which is strong on Rh, and can change or remove the moments, and with them the order and any gap."]}, "run_times": {"this_property": ["r²SCAN single point with force-theorem magnetic anisotropy, stopped by an error, 2 runs (18 atoms, 80 k-points, spin-polarised): 1.9 min and 7.6 min (640-point k-mesh for the non-self-consistent bands) on 16 vCPUs (AMD EPYC).", "r²SCAN single point with force-theorem magnetic anisotropy (18 atoms, 80 k-points, spin-polarised): 3.0 min on 16 vCPUs (AMD EPYC).", "r²SCAN single point with force-theorem magnetic anisotropy (18 atoms, 80 k-points, 640-point k-mesh for the non-self-consistent bands, spin-polarised): 5.4 min on 32 vCPUs (AMD EPYC).", "pymatgen, Ewald sums of magnetic dipoles: 1 s on 4 vCPUs (Intel Xeon).", "Together these used 6.2 vCPU-hours."]}}